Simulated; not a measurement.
{"formula": "Y2PtIn3", "space_group": "Pmm2", "property": "electric field gradients and quadrupole couplings", "method": {"name": "r²SCAN", "program": "dft", "known_error": "These runs use's own PAW data, which differ from the ground state's."}, "notes": ["The gradients are for atoms at rest. Vzz is the tensor's principal value of largest size. A coupling is the size of eQVzz/h, for the isotope's tabulated quadrupole moment Q (Stone, IAEA, INDC(NDS)-0833, 2021). A site's number counts its element's sites in the structure's order.", "Spin–orbit coupling is left out, which can move the gradients at and beside Pt and In. In our tests it moved some heavy elements' by next to nothing, and Bi's in Bi₂Se₃ by over half.", "We haven't compared a gradient at Pt with measurement, so the known error doesn't cover it."], "caution": "Some of these results are doubtful; see the notes after them.", "values": {"sites": {"Y1": {"Vzz_1e21_V_per_m2": -3.52, "asymmetry": 0.81}, "Y2": {"Vzz_1e21_V_per_m2": 3.1, "asymmetry": 0.05}, "Pt": {"Vzz_1e21_V_per_m2": 34.1, "asymmetry": 0.29, "Vzz_axis": "along a"}, "In1": {"Vzz_1e21_V_per_m2": 12.9, "asymmetry": 0.61, "isotope": "115In", "quadrupole_coupling_size_MHz": 242, "highest_NQR_line_MHz": 39.0}, "In2": {"Vzz_1e21_V_per_m2": -14.2, "asymmetry": 0.88, "isotope": "115In", "quadrupole_coupling_size_MHz": 266, "highest_NQR_line_MHz": 41.4}, "In3": {"Vzz_1e21_V_per_m2": 11.7, "asymmetry": 0.4, "isotope": "115In", "quadrupole_coupling_size_MHz": 219, "highest_NQR_line_MHz": 36.0}}}, "structure": {"cell": {"a": 3.659, "b": 4.771, "c": 8.238}, "sites": [["Y", "1a", 0, 0, 0], ["Y", "1b", 0, 0.5, 0.4415], ["Pt", "1c", 0.5, 0, 0.2913], ["In", "1c", 0.5, 0, 0.6185], ["In", "1d", 0.5, 0.5, 0.1356], ["In", "1d", 0.5, 0.5, 0.7959]], "relaxed_in": "r²SCAN", "starting_structure": "a calculated one from the Alexandria database"}, "ground_state": {"method": "r²SCAN", "program": "dft", "energy_above_hull_meV_per_atom": 108, "magnetic_order": "none"}, "notes_on_the_results": {"notes": ["By Löwdin's projections in the DFT code, Pt's d orbitals hold 9.05 electrons, and dxy + dx²−y² − (dxz + dyz)/2 − dz² is −0.09, with z along the axis of Vzz. These counts move charge from anions to cations, so they compare only between sites with like neighbours, and to about 0.03 electron. A positive imbalance makes Vzz more positive, but uneven p orbitals, which aren't counted, often outweigh it.", "The gradient at Pt is what is left of large parts that cancel.", "At Y1, Y2, In1, In2 and In3, a coarser mesh of k-points may change the gradient by up to a quarter, or by 0.04 × 10²¹ V/m² where it is small.", "Where the asymmetry is near 1, Vzz's sign and axis say little."]}, "run_times": {"this_property": ["r²SCAN single point with electric field gradients (6 atoms, 2,688 k-points): 2.5 min on 4 vCPUs (Intel Xeon).", "r²SCAN single point with electric field gradients on a coarser k-mesh as a check (6 atoms, 1,300 k-points): 85 s on 4 vCPUs (Intel Xeon).", "r²SCAN single point (6 atoms, 630 k-points): 22 s on 4 vCPUs (AMD EPYC).", "Together these used 17 vCPU-minutes."]}}